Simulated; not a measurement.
{"formula": "SrAl2SiO3N2", "space_group": "P2_12_12_1", "property": "Bader charges", "method": {"name": "r²SCAN, with Bader's analysis of the density", "program": "our DFT code", "known_error": "In our tests on over 100 crystals, our DFT code's and VASP's mean charges of an element differed by 0.01 e in the median, and by about 0.3 e at most, in perchlorates, where our DFT code's match a calculation with all the electrons."}, "notes": ["A Bader charge is not an oxidation state: in a salt it's usually smaller, and in an alloy it also counts how the atoms share the space.", "Our own script averages the atoms' charges, and gives any maximum of the density on a bond between two like atoms of a non-metal or metalloid to those atoms.", "The remaining notes are on the crystal's structure and ground state.", "The gap in r²SCAN is typically 20 to 30% too narrow, by our tests."], "values": {"mean_charges_e": {"Sr": 1.64, "Al": 2.53, "Si": 3.22, "O": -1.7, "N": -2.42}, "mean_basin_volumes_Å3": {"Sr": 17.7, "Al": 3.6, "Si": 3.1, "O": 16.4, "N": 17.8}}, "structure": {"cell": {"a": 4.934, "b": 8.066, "c": 11.311}, "sites": [["Sr", "4a", 0.0155, 0.0429, 0.164], ["Al", "4a", 0.0032, 0.1632, 0.8382], ["Al", "4a", 0.0143, 0.4715, 0.0427], ["Si", "4a", 0.0031, 0.2979, 0.5747], ["O", "4a", 0.0452, 0.3466, 0.9169], ["O", "4a", 0.1276, 0.2084, 0.6955], ["O", "4a", 0.1517, 0.3689, 0.1679], ["N", "4a", 0.169, 0.9804, 0.9044], ["N", "4a", 0.21, 0.6565, 0.9922]], "relaxed_in": "r²SCAN", "starting_structure": "a calculated one from the Materials Project"}, "ground_state": {"method": "r²SCAN", "program": "our DFT code", "energy_above_hull_meV_per_atom": 3, "magnetic_order": "none"}, "run_times": {"this_property": ["Our DFT code, r²SCAN single point with Bader charges (36 atoms, 96 k-points): 22 s on 16 vCPUs (AMD EPYC)."]}}